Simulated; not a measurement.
{"material": "amorphous Si₆₅Al₃₅ oxide", "family": "silicate glasses and oxynitrides", "design": {"base": "Al", "second": "Si", "second_percent": 65, "third": null, "third_percent": 0, "fourth": null, "fourth_percent": 0, "nitrogen": 0}, "nominal_atomic_percent": {"Al": 12.39, "O": 64.6, "Si": 23.01}, "method": "One cell of this glass, which learned potentials quenched from the melt and DFT then relaxed. One cell's values scatter about the glass's. Springs kept the hot anions from pairing. So fast a quench leaves more disorder than a real glass has, and the composition may really crystallise or unmix. VASP then calculated the cells in r²SCAN+rVV10 at one k-point, without spin. A cell counts as relaxed if no force is over 0.15 eV/Å. A learned potential proposes how the ions follow a strain or a field, and directions in which it slides are pinned. That can leave one cell's modulus a fifth too high. The moduli are Voigt's averages, an upper bound. Neighbours are counted within 1.32 times the cation's usual distance to its three nearest anions, and their means are over the cations. The mean bond length averages each kind of bond's median. The formation energy is from the elements' crystals and molecules, whose runs had their own cutoff and k-meshes, with no correction. The electrons' responses are plain r²SCAN's. The spectrum is of independent electrons on a finer mesh, with the empty bands raised by HSE06's shift. Tauc's line is fitted where α is 30,000 to 200,000 per cm, and no gap is given where it ends well below the cells' lowest transitions. The index is at 633 nm, from ε∞ in a finite field, with that spectrum's dispersion.", "check_against_measurements": {"summary": "Against measurements on dense films and bulk glasses of oxides and oxynitrides, this method's mean error, and its root-mean-square error in a change, were: density 1% low and 5% (45 cases); Young's modulus 18% low and 21% (29 cases); index 1% high and 3% (34 cases); dielectric constant κ 3% low and 37% (76 cases); Tauc gap 13% low and 23% (31 cases, and 1 with no value). Over amorphous materials of all sorts, they were 1% high and 2% for 50 bond lengths, and 1% high and 13% for 53 coordination numbers. No formation energy or thermal conductivity was compared.", "properties": {"density": {"bar": "met", "least_change_taken_as_resolved": "12%"}, "Young's modulus": {"bar": "missed, with an error in a change of 21% (23% among films), against a bar of 11% and 64% for predicting no change", "least_change_taken_as_resolved": "26%"}, "refractive index": {"bar": "missed, with an error in a change of 4.1% among films, against a bar of 3.5% and 19% for predicting no change", "least_change_taken_as_resolved": "7%"}, "dielectric constant κ": {"bar": "missed, with an error in a change of 37% (45% among films), against a bar of 15% and 90% for predicting no change", "least_change_taken_as_resolved": "57%"}, "Tauc gap": {"bar": "missed, with an error in a change of 23%, against a bar of 9% and 39% for predicting no change", "least_change_taken_as_resolved": "26%"}, "mean bond length": {"bar": "missed, with an error in a change of 2.7% among films, against a bar of 2% and 22% for predicting no change", "least_change_taken_as_resolved": "4%"}, "mean coordination number": {"bar": "missed, with an error in a change of 13% (15% among films), against a bar of 10% and 69% for predicting no change", "least_change_taken_as_resolved": "17%"}}}, "atoms_in_the_cell": {"Al": 12, "O": 64, "Si": 23}, "density_g_per_cm3": 2.475, "youngs_modulus_gpa": 84.464, "mean_coordination": 4.029, "mean_bond_length_angstrom": 1.675, "formation_energy_ev_per_atom": -3.003, "bulk_modulus_gpa": 53.624, "shear_modulus_gpa": 34.127, "failures": [], "structure_from_the_learned_potential": {"cubic_cell_side_angstrom": 11.026, "positions_angstrom": {"Al": [[4.758, 5.126, 9.083], [6.455, 7.465, 10.916], [10.901, 1.649, 0.124], [1.822, 0.01, 10.17], [3.047, 7.141, 7.073], [9.686, 4.06, 3.799], [1.449, 9.779, 6.704], [0.937, 8.455, 4.063], [10.339, 10.741, 8.742], [7.458, 2.574, 4.207], [0.785, 0.098, 3.933], [4.13, 1.892, 9.998]], "O": [[3.253, 6.742, 1.226], [6.299, 8.017, 6.911], [1.547, 9.876, 4.957], [1.728, 3.616, 4.961], [0.02, 3.426, 3.036], [10.669, 3.115, 7.251], [2.574, 1.489, 10.543], [4.155, 1.873, 8.257], [6.835, 7.347, 4.339], [8.977, 9.853, 9.274], [3.203, 9.928, 9.963], [4.787, 2.982, 3.832], [7.081, 0.953, 4.033], [2.074, 7.429, 3.384], [4.304, 1.195, 5.816], [8.971, 2.987, 5.103], [4.608, 3.637, 10.316], [6.578, 7.371, 1.62], [1.983, 7.255, 9.914], [8.215, 3.476, 2.796], [6.766, 5.505, 6.068], [8.396, 10.076, 5.345], [11.005, 1.096, 9.494], [10.462, 7.66, 9.383], [9.798, 9.038, 0.597], [4.62, 8.146, 3.126], [9.695, 5.588, 4.505], [3.786, 8.556, 6.352], [5.213, 4.282, 1.736], [5.832, 4.197, 8.153], [7.164, 3.512, 0.302], [9.499, 4.591, 0.722], [9.283, 1.92, 0.806], [10.686, 10.279, 6.995], [1.55, 8.157, 7.555], [2.418, 0.034, 7.329], [10.929, 7.782, 5.221], [5.588, 8.806, 10.204], [2.648, 3.669, 2.481], [10.413, 0.644, 4.769], [6.372, 3.001, 5.722], [8.038, 7.51, 10.271], [5.257, 0.54, 10.326], [0.185, 9.708, 2.896], [1.708, 1.416, 3.406], [2.497, 6.055, 5.852], [5.767, 5.77, 10.515], [10.731, 5.728, 6.965], [4.045, 5.627, 3.529], [10.913, 4.76, 9.426], [6.912, 9.569, 3.101], [4.944, 10.352, 7.844], [5.792, 10.071, 5.396], [8.686, 7.218, 6.322], [1.817, 4.28, 7.6], [8.193, 3.639, 7.463], [3.968, 3.862, 6.176], [1.284, 8.479, 0.974], [3.918, 6.331, 8.29], [0.642, 3.178, 0.33], [0.778, 9.77, 9.329], [8.975, 1.104, 6.937], [0.628, 0.014, 0.7], [0.783, 5.831, 0.696]], "Si": [[3.891, 0.647, 7.32], [1.506, 3.009, 3.445], [0.937, 8.151, 9.088], [0.137, 9.573, 1.246], [9.245, 2.691, 6.719], [6.252, 8.078, 2.999], [4.778, 10.118, 9.856], [10.05, 6.558, 5.737], [9.6, 10.97, 5.933], [4.118, 4.156, 2.885], [2.465, 4.492, 6.112], [1.836, 7.033, 0.491], [0.236, 4.502, 7.884], [7.055, 10.438, 4.45], [6.773, 4.168, 6.929], [4.731, 2.688, 5.424], [5.768, 4.295, 0.257], [11.005, 4.58, 0.035], [5.224, 9.189, 6.614], [7.153, 7.068, 5.893], [3.502, 7.013, 2.848], [9.242, 8.509, 10.13], [8.566, 3.312, 1.101]]}}, "structure_relaxed_by_dft": {"cubic_cell_side_angstrom": 11.018, "positions_angstrom": {"Al": [[4.748, 5.123, 9.08], [6.439, 7.457, 10.907], [10.897, 1.645, 0.127], [1.809, 0.021, 10.15], [3.041, 7.138, 7.06], [9.674, 4.058, 3.803], [1.442, 9.766, 6.689], [0.934, 8.449, 4.059], [10.335, 10.732, 8.726], [7.442, 2.583, 4.207], [0.788, 0.097, 3.916], [4.124, 1.896, 9.99]], "O": [[3.259, 6.733, 1.226], [6.3, 8.015, 6.916], [1.548, 9.871, 4.945], [1.738, 3.596, 4.968], [0.024, 3.444, 3.04], [10.673, 3.107, 7.238], [2.573, 1.489, 10.544], [4.134, 1.88, 8.251], [6.823, 7.339, 4.341], [8.975, 9.844, 9.26], [3.191, 9.928, 9.936], [4.808, 2.995, 3.834], [7.078, 0.961, 4.037], [2.066, 7.423, 3.374], [4.294, 1.201, 5.811], [8.958, 2.988, 5.103], [4.601, 3.639, 10.308], [6.567, 7.354, 1.618], [1.983, 7.242, 9.902], [8.209, 3.47, 2.795], [6.78, 5.495, 6.07], [8.39, 10.062, 5.332], [0.002, 1.085, 9.489], [10.454, 7.646, 9.372], [9.789, 9.011, 0.594], [4.614, 8.152, 3.125], [9.682, 5.585, 4.514], [3.785, 8.549, 6.342], [5.216, 4.295, 1.734], [5.826, 4.191, 8.159], [7.16, 3.508, 0.297], [9.491, 4.592, 0.73], [9.279, 1.917, 0.802], [10.681, 10.265, 6.984], [1.549, 8.15, 7.542], [2.403, 0.031, 7.322], [10.93, 7.781, 5.229], [5.574, 8.794, 10.185], [2.655, 3.68, 2.486], [10.41, 0.642, 4.755], [6.375, 2.995, 5.735], [8.021, 7.497, 10.256], [5.255, 0.543, 10.304], [0.181, 9.693, 2.889], [1.705, 1.418, 3.387], [2.482, 6.053, 5.842], [5.761, 5.77, 10.502], [10.724, 5.725, 6.974], [4.055, 5.633, 3.54], [10.903, 4.748, 9.426], [6.905, 9.562, 3.092], [4.93, 10.347, 7.842], [5.791, 10.07, 5.398], [8.684, 7.222, 6.327], [1.825, 4.274, 7.604], [8.194, 3.628, 7.477], [3.979, 3.877, 6.171], [1.291, 8.479, 0.958], [3.905, 6.319, 8.277], [0.642, 3.173, 0.346], [0.774, 9.758, 9.319], [8.975, 1.095, 6.933], [0.618, 0.012, 0.695], [0.779, 5.832, 0.705]], "Si": [[3.875, 0.652, 7.312], [1.508, 3.013, 3.443], [0.937, 8.14, 9.075], [0.134, 9.56, 1.239], [9.242, 2.686, 6.716], [6.246, 8.071, 2.998], [4.77, 10.112, 9.834], [10.047, 6.556, 5.744], [9.594, 10.957, 5.92], [4.127, 4.162, 2.887], [2.467, 4.488, 6.113], [1.839, 7.026, 0.489], [0.242, 4.494, 7.884], [7.049, 10.435, 4.441], [6.776, 4.164, 6.941], [4.736, 2.693, 5.427], [5.766, 4.297, 0.254], [10.998, 4.577, 0.043], [5.222, 9.183, 6.611], [7.151, 7.062, 5.895], [3.501, 7.011, 2.85], [9.229, 8.495, 10.116], [8.559, 3.309, 1.104]]}}, "run_times": ["melt and quench on the learned potential PET-MAD-S 1.6, 3 runs (99 atoms): 3,892 to 4,091 s each on 4 vCPUs (AMD EPYC, Intel Xeon).", "r²SCAN+rVV10 relaxation in VASP, 6 runs (96 to 99 atoms): 202 to 366 s each on 16 vCPUs (AMD EPYC, Intel Xeon).", "r²SCAN response to a field in VASP, 4 runs (96 to 99 atoms): 764 to 1,531 s each on 16 vCPUs (AMD EPYC, Intel Xeon).", "r²SCAN+rVV10 force constants in VASP, 4 runs (96 to 99 atoms): 385 to 668 s each on 16 vCPUs (AMD EPYC, Intel Xeon).", "r²SCAN+rVV10 elastic constants in VASP, 6 runs (96 to 99 atoms): 527 to 1,109 s each on 16 vCPUs (AMD EPYC, Intel Xeon).", "HSE06 levels in VASP, 4 runs (96 to 99 atoms): 106 to 147 s each on 16 vCPUs (AMD EPYC, Intel Xeon).", "r²SCAN optical spectrum in VASP, 4 runs (96 to 99 atoms): 313 to 593 s each on 16 vCPUs (AMD EPYC, Intel Xeon).", "r²SCAN response to a field in VASP (again, by damped steps, as the Born charges had missed their sum rule) (99 atoms): 1,891 s on 16 vCPUs (AMD EPYC).", "melt and quench on the learned potential PET-MAD-S 1.6 (with VASP's single points, to correct its pressure), 3 runs (96 atoms): 5,797 to 6,787 s each on 4 vCPUs (AMD EPYC)."]}